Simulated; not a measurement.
{"formula": "Rb2TeBr6", "space_group": "I4/m", "property": "band gap under pressure", "method": {"name": "r²SCAN+rVV10, from cells of slightly less and more volume with the shape and atoms relaxed, at 0 K", "program": "dft", "known_error": "In our tests of r²SCAN on nine mostly stiff crystals without moments, the gap's dE/d ln V was on average 1.0 eV from the measured one and its dE/dP 7 meV per GPa, though a soft crystal's error per GPa can be many times that."}, "notes": ["The slopes leave out spin–orbit coupling, which can change them.", "The remaining notes are on the crystal's structure and ground state.", "The gap of a halide in r²SCAN+rVV10 is typically 25 to 35% too narrow, by our tests."], "structure": {"cell": {"a": 7.484, "c": 10.95}, "sites": [["Rb", "4d", 0, 0.5, 0.25], ["Te", "2a", 0, 0, 0], ["Br", "4e", 0, 0, 0.248], ["Br", "8h", 0.2205, 0.287, 0]], "relaxed_in": "r²SCAN+rVV10", "starting_structure": "a calculated one from the Materials Project"}, "values": {"gap_slope_with_pressure_meV_per_GPa": -143, "gap_slope_with_log_volume_eV": 2.33, "least_direct_gap_slope_with_log_volume_eV": 1.23, "hydrostatic_bulk_modulus_GPa": 16.3}, "measured": ["Measured on Rb2TeBr6 (Fm-3m): bulk modulus 15.25 GPa (powder, synchrotron X-ray diffraction to 6.8 GPa).", "Measured on Rb2TeBr6 (Fm-3m): bulk modulus 15.2 GPa (by x-ray diffraction under pressure, on a powder)."], "ground_state": {"method": "r²SCAN+rVV10", "program": "dft", "energy_above_hull_meV_per_atom": 0, "band_gap_eV": 2.13, "band_gap_with_spin_orbit_eV": 2.04, "magnetic_order": "none"}, "notes_on_the_results": {"notes": ["With 2% less and more volume (steps of 0.02 in ln V), and the shape and atoms relaxed, the pressure changes by +0.35 and −0.30 GPa, which is a bulk modulus of 16.3 GPa. Each 1% of volume changes a by 0.33% and c by 0.35%.", "The r²SCAN+rVV10 gap changes by −47 meV when squeezed and by +46 meV when stretched, so dE/d ln V is 2.33 eV and dE/dP is −142.7 meV per GPa.", "The least direct gap changes by −24 meV when squeezed and by +25 meV when stretched, so its dE/d ln V is 1.23 eV and its dE/dP is −75.6 meV per GPa."]}, "run_times": {"this_property": ["r²SCAN+rVV10 relaxation in a fixed cell, 5 runs (9 atoms, 5×5×5 k-mesh): from 6 s (2 steps) to 12 s (4 steps) on 16 vCPUs (AMD EPYC), summing to 44 s.", "r²SCAN+rVV10 single point with band energies, 3 runs (9 atoms, 3×3×3 k-mesh, bands at 16 k-points): 8 to 9 s each on 4 vCPUs (AMD EPYC), summing to 25 s.", "Together these used 13 vCPU-minutes."]}}